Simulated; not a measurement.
{"series": "HfO2 with n Sr on cation sites and n anion vacancies, in a cell of 32 formula units, as a (001) film at 0% strain", "what_changes": "the number n", "about": "These values are gathered from the members' own records, and the series may have further members that aren't given here. A pair of members is compared in the methods that have both. The methods disagree on it if two put it in opposite orders, each by more than any stated margin, and it's otherwise too close to tell if one is within that margin. Signs are counted likewise. A percentage is null where the mean size is within the margin. Agreement between methods doesn't show that they're right.", "quantities": [{"quantity": "the monoclinic (P2₁/c) phase's energy over that of the polar phase in the film's named orientation, in meV per formula unit", "methods_and_checks": ["DFT, from structures that the learned potential PET-MAD proposed. Each semilocal functional has its own relaxations, and any other method is a single point on those of r²SCAN+rVV10. A film is a bulk cell, strained from its own composition's stress-free polar phase. This phase takes its lowest orientation on that plane in r²SCAN+rVV10, while the polar one that it's set against isn't turned. The other methods mostly keep that orientation, which needn't be their lowest. The nearest checks against measurements follow, for r²SCAN+rVV10. The tetragonal phase's energy over the monoclinic's at 0 K, against the heats of that change in hot HfO2 and ZrO2: 28% too high on 2 values (mark 30%); the change is 98% off. This missed our marks. Whether the dopants with which one lab found a high remanent polarisation (Y, La, Sr, Ba, Nd, Sm and Er) favour polar over monoclinic HfO2, at 6.25%, more than those with a low one (Al, Ga, In, Mg, Co and Ni): 42 of 42 pairs go the right way. This met our marks. The order within either group wasn't tested. Which way HfO2's phases move with more Y, Sr, Ba, Mg or Ce, against experiment: 5 of 6 go the right way. This met our marks. The wrong one is Mg's."], "members": [{"member": "n = 0 (Hf32O64)", "r²SCAN+rVV10": -38.9, "r²SCAN": -53.4, "PBEsol": -54.6, "LDA": -44.7, "HSE06": -58.1, "RPA@r²SCAN": -38.0}, {"member": "n = 1 (Hf31SrO63)", "r²SCAN+rVV10": -25.6, "r²SCAN": -39.9, "PBEsol": -40.9, "LDA": -30.6, "HSE06": -44.9}, {"member": "n = 2 (Hf30Sr2O62)", "r²SCAN": -9.1, "PBEsol": -11.5, "LDA": -0.1, "HSE06": -16.3}]}, {"quantity": "the tetragonal (P4₂/nmc) phase's energy over that of the polar phase in the film's named orientation, in meV per formula unit", "methods_and_checks": ["DFT, from structures that the learned potential PET-MAD proposed. Each semilocal functional has its own relaxations, and any other method is a single point on those of r²SCAN+rVV10. A film is a bulk cell, strained from its own composition's stress-free polar phase. This phase takes its lowest orientation on that plane in r²SCAN+rVV10, while the polar one that it's set against isn't turned. The other methods mostly keep that orientation, which needn't be their lowest. The nearest checks against measurements follow, for r²SCAN+rVV10. The tetragonal phase's energy over the monoclinic's at 0 K, against the heats of that change in hot HfO2 and ZrO2: 28% too high on 2 values (mark 30%); the change is 98% off. This missed our marks. Whether the dopants with which one lab found a high remanent polarisation (Y, La, Sr, Ba, Nd, Sm and Er) favour polar over monoclinic HfO2, at 6.25%, more than those with a low one (Al, Ga, In, Mg, Co and Ni): 42 of 42 pairs go the right way. This met our marks. The order within either group wasn't tested. Which way HfO2's phases move with more Y, Sr, Ba, Mg or Ce, against experiment: 5 of 6 go the right way. This met our marks. The wrong one is Mg's."], "members": [{"member": "n = 0 (Hf32O64)", "r²SCAN+rVV10": 85.8, "r²SCAN": 85.9, "PBEsol": 80.2, "LDA": 76.8, "HSE06": 81.2, "RPA@r²SCAN": 83.0}, {"member": "n = 1 (Hf31SrO63)", "note": "No value, as the tetragonal phase relaxed to a structure nearer to the polar phase."}, {"member": "n = 2 (Hf30Sr2O62)", "note": "Its own record lists a doubt. The cell that is listed as tetragonal is so only on average. It has distorted with the cell's own period, and only 36% of the Hf and Zr that could have eight bonds keep them. An undistorted tetragonal phase would lie higher.", "r²SCAN": 2.0, "PBEsol": -1.2, "LDA": -5.3, "HSE06": -3.3}]}, {"quantity": "the best-oriented polar phase's energy over that of the polar phase in the film's named orientation, in meV per formula unit", "methods_and_checks": ["DFT, from structures that the learned potential PET-MAD proposed. Each semilocal functional has its own relaxations, and any other method is a single point on those of r²SCAN+rVV10. A film is a bulk cell, strained from its own composition's stress-free polar phase. This phase takes its lowest orientation on that plane in r²SCAN+rVV10, while the polar one that it's set against isn't turned. The other methods mostly keep that orientation, which needn't be their lowest. The nearest checks against measurements follow, for r²SCAN+rVV10. The tetragonal phase's energy over the monoclinic's at 0 K, against the heats of that change in hot HfO2 and ZrO2: 28% too high on 2 values (mark 30%); the change is 98% off. This missed our marks. Whether the dopants with which one lab found a high remanent polarisation (Y, La, Sr, Ba, Nd, Sm and Er) favour polar over monoclinic HfO2, at 6.25%, more than those with a low one (Al, Ga, In, Mg, Co and Ni): 42 of 42 pairs go the right way. This met our marks. The order within either group wasn't tested. Which way HfO2's phases move with more Y, Sr, Ba, Mg or Ce, against experiment: 5 of 6 go the right way. This met our marks. The wrong one is Mg's."], "members": [{"member": "n = 0 (Hf32O64)", "r²SCAN+rVV10": 0.0, "r²SCAN": 0.0, "PBEsol": 0.0, "LDA": 0.0, "HSE06": 0.0, "RPA@r²SCAN": 0.0}, {"member": "n = 1 (Hf31SrO63)", "r²SCAN+rVV10": 0.0, "r²SCAN": 0.0, "PBEsol": 0.0, "LDA": 0.0, "HSE06": 0.0}, {"member": "n = 2 (Hf30Sr2O62)", "r²SCAN+rVV10": 0.0, "r²SCAN": 0.0, "PBEsol": 0.0, "LDA": 0.0, "HSE06": 0.0}], "agreement": {"margin": 2.0, "all methods": {"on_each_member's_sign": {"agree": 0, "disagree": 0, "too_close_to_tell": 3}, "on_each_pair's_order": {"agree": 0, "disagree": 0, "too_close_to_tell": 3}}, "r²SCAN against r²SCAN+rVV10": {"on_each_member's_sign": {"agree": 0, "disagree": 0, "too_close_to_tell": 3}, "on_each_pair's_order": {"agree": 0, "disagree": 0, "too_close_to_tell": 3}, "mean_difference": 0.0, "mean_absolute_difference_as_percent_of_the_mean_size": null, "mean_absolute_difference_in_changes_between_members_as_percent_of_their_mean_size": null}, "PBEsol against r²SCAN+rVV10": {"on_each_member's_sign": {"agree": 0, "disagree": 0, "too_close_to_tell": 3}, "on_each_pair's_order": {"agree": 0, "disagree": 0, "too_close_to_tell": 3}, "mean_difference": 0.0, "mean_absolute_difference_as_percent_of_the_mean_size": null, "mean_absolute_difference_in_changes_between_members_as_percent_of_their_mean_size": null}, "LDA against r²SCAN+rVV10": {"on_each_member's_sign": {"agree": 0, "disagree": 0, "too_close_to_tell": 3}, "on_each_pair's_order": {"agree": 0, "disagree": 0, "too_close_to_tell": 3}, "mean_difference": 0.0, "mean_absolute_difference_as_percent_of_the_mean_size": null, "mean_absolute_difference_in_changes_between_members_as_percent_of_their_mean_size": null}, "HSE06 against r²SCAN+rVV10": {"on_each_member's_sign": {"agree": 0, "disagree": 0, "too_close_to_tell": 3}, "on_each_pair's_order": {"agree": 0, "disagree": 0, "too_close_to_tell": 3}, "mean_difference": 0.0, "mean_absolute_difference_as_percent_of_the_mean_size": null, "mean_absolute_difference_in_changes_between_members_as_percent_of_their_mean_size": null}}}, {"quantity": "the polar phase's gap, in eV", "methods_and_checks": ["DFT, from structures that the learned potential PET-MAD proposed. Each semilocal functional has its own relaxations, and any other method is a single point on those of r²SCAN+rVV10. A film is a bulk cell, strained from its own composition's stress-free polar phase. The gap counts a defect's level. The nearest checks against measurements follow. The HSE06 gap, against a film of Hf0.5Zr0.5O2: 6% too high on 1 value (mark 10%). This met our marks."], "members": [{"member": "n = 0 (Hf32O64)", "r²SCAN+rVV10": 4.97, "r²SCAN": 4.98, "PBEsol": 4.38, "LDA": 4.37, "HSE06": 6.14, "G₀W₀@r²SCAN": 6.47}, {"member": "n = 1 (Hf31SrO63)", "r²SCAN+rVV10": 4.16, "r²SCAN": 4.21, "PBEsol": 3.69, "LDA": 3.64, "HSE06": 5.29}, {"member": "n = 2 (Hf30Sr2O62)", "r²SCAN+rVV10": 4.08, "r²SCAN": 4.14, "PBEsol": 3.6, "LDA": 3.55, "HSE06": 5.19}], "agreement": {"margin": 0.03, "all methods": {"on_each_member's_sign": {"agree": 3, "disagree": 0}, "on_each_pair's_order": {"agree": 3, "disagree": 0}}, "r²SCAN against r²SCAN+rVV10": {"on_each_member's_sign": {"agree": 3, "disagree": 0}, "on_each_pair's_order": {"agree": 3, "disagree": 0}, "mean_difference": 0.04, "mean_absolute_difference_as_percent_of_the_mean_size": 0.9, "mean_absolute_difference_in_changes_between_members_as_percent_of_their_mean_size": 5.6}, "PBEsol against r²SCAN+rVV10": {"on_each_member's_sign": {"agree": 3, "disagree": 0}, "on_each_pair's_order": {"agree": 3, "disagree": 0}, "mean_difference": -0.513, "mean_absolute_difference_as_percent_of_the_mean_size": 11.7, "mean_absolute_difference_in_changes_between_members_as_percent_of_their_mean_size": 13.5}, "LDA against r²SCAN+rVV10": {"on_each_member's_sign": {"agree": 3, "disagree": 0}, "on_each_pair's_order": {"agree": 3, "disagree": 0}, "mean_difference": -0.55, "mean_absolute_difference_as_percent_of_the_mean_size": 12.5, "mean_absolute_difference_in_changes_between_members_as_percent_of_their_mean_size": 9.0}, "HSE06 against r²SCAN+rVV10": {"on_each_member's_sign": {"agree": 3, "disagree": 0}, "on_each_pair's_order": {"agree": 3, "disagree": 0}, "mean_difference": 1.14, "mean_absolute_difference_as_percent_of_the_mean_size": 25.8, "mean_absolute_difference_in_changes_between_members_as_percent_of_their_mean_size": 6.7}}}, {"quantity": "the barrier to uniform reversal by the tetragonal structure, in meV per formula unit", "methods_and_checks": ["DFT, from structures that the learned potential PET-MAD proposed. Each semilocal functional has its own relaxations, and any other method is a single point on those of r²SCAN+rVV10. A film is a bulk cell, strained from its own composition's stress-free polar phase. A barrier is its top over the starting state, so it leaves out the larger climb from any lower structure on the way. Barriers have no measured values. The nearest checks against measurements follow, for r²SCAN+rVV10. The steepest slope of a uniform reversal's energy against its polarisation, on the route where it's least, against the coercive fields along c of (111) HfO2 films with Ce, Y or Zr: 7.7 times as large on 5 values (mark 50%). This missed our marks. Films switch by nuclei and moving walls."], "members": [{"member": "n = 0 (Hf32O64)", "r²SCAN+rVV10": 88.6, "r²SCAN": 87.1, "PBEsol": 82.9, "LDA": 83.2, "HSE06": 83.3, "RPA@r²SCAN": 88.2}, {"member": "n = 1 (Hf31SrO63)", "r²SCAN+rVV10": 76.5, "r²SCAN": 74.0, "PBEsol": 70.9, "LDA": 68.7, "HSE06": 70.7}, {"member": "n = 2 (Hf30Sr2O62)", "r²SCAN+rVV10": 74.2, "r²SCAN": 71.9, "PBEsol": 66.3, "LDA": 65.6, "HSE06": 66.5}], "agreement": {"margin": 2.0, "all methods": {"on_each_member's_sign": {"agree": 3, "disagree": 0}, "on_each_pair's_order": {"agree": 3, "disagree": 0}}, "r²SCAN against r²SCAN+rVV10": {"on_each_member's_sign": {"agree": 3, "disagree": 0}, "on_each_pair's_order": {"agree": 3, "disagree": 0}, "mean_difference": -2.1, "mean_absolute_difference_as_percent_of_the_mean_size": 2.6, "mean_absolute_difference_in_changes_between_members_as_percent_of_their_mean_size": 6.9}, "PBEsol against r²SCAN+rVV10": {"on_each_member's_sign": {"agree": 3, "disagree": 0}, "on_each_pair's_order": {"agree": 3, "disagree": 0}, "mean_difference": -6.4, "mean_absolute_difference_as_percent_of_the_mean_size": 8.0, "mean_absolute_difference_in_changes_between_members_as_percent_of_their_mean_size": 16.0}, "LDA against r²SCAN+rVV10": {"on_each_member's_sign": {"agree": 3, "disagree": 0}, "on_each_pair's_order": {"agree": 3, "disagree": 0}, "mean_difference": -7.27, "mean_absolute_difference_as_percent_of_the_mean_size": 9.1, "mean_absolute_difference_in_changes_between_members_as_percent_of_their_mean_size": 22.2}, "HSE06 against r²SCAN+rVV10": {"on_each_member's_sign": {"agree": 3, "disagree": 0}, "on_each_pair's_order": {"agree": 3, "disagree": 0}, "mean_difference": -6.27, "mean_absolute_difference_as_percent_of_the_mean_size": 7.9, "mean_absolute_difference_in_changes_between_members_as_percent_of_their_mean_size": 16.7}}}, {"quantity": "the barrier to uniform reversal across the cation planes, in meV per formula unit", "methods_and_checks": ["DFT, from structures that the learned potential PET-MAD proposed. Each semilocal functional has its own relaxations, and any other method is a single point on those of r²SCAN+rVV10. A film is a bulk cell, strained from its own composition's stress-free polar phase. A barrier is its top over the starting state, so it leaves out the larger climb from any lower structure on the way. Barriers have no measured values. The nearest checks against measurements follow, for r²SCAN+rVV10. The steepest slope of a uniform reversal's energy against its polarisation, on the route where it's least, against the coercive fields along c of (111) HfO2 films with Ce, Y or Zr: 7.7 times as large on 5 values (mark 50%). This missed our marks. Films switch by nuclei and moving walls."], "members": [{"member": "n = 0 (Hf32O64)", "r²SCAN+rVV10": 169.9, "r²SCAN": 184.3, "PBEsol": 172.6, "LDA": 168.7, "HSE06": 202.0, "RPA@r²SCAN": 181.5}, {"member": "n = 1 (Hf31SrO63)", "r²SCAN+rVV10": 163.1, "r²SCAN": 175.2, "PBEsol": 163.6, "LDA": 160.1, "HSE06": 190.2}, {"member": "n = 2 (Hf30Sr2O62)", "r²SCAN+rVV10": 145.5, "r²SCAN": 154.6, "PBEsol": 145.1, "LDA": 144.5, "HSE06": 167.0}], "agreement": {"margin": 2.0, "all methods": {"on_each_member's_sign": {"agree": 3, "disagree": 0}, "on_each_pair's_order": {"agree": 3, "disagree": 0}}, "r²SCAN against r²SCAN+rVV10": {"on_each_member's_sign": {"agree": 3, "disagree": 0}, "on_each_pair's_order": {"agree": 3, "disagree": 0}, "mean_difference": 11.9, "mean_absolute_difference_as_percent_of_the_mean_size": 7.4, "mean_absolute_difference_in_changes_between_members_as_percent_of_their_mean_size": 21.7}, "PBEsol against r²SCAN+rVV10": {"on_each_member's_sign": {"agree": 3, "disagree": 0}, "on_each_pair's_order": {"agree": 3, "disagree": 0}, "mean_difference": 0.933, "mean_absolute_difference_as_percent_of_the_mean_size": 0.8, "mean_absolute_difference_in_changes_between_members_as_percent_of_their_mean_size": 12.7}, "LDA against r²SCAN+rVV10": {"on_each_member's_sign": {"agree": 3, "disagree": 0}, "on_each_pair's_order": {"agree": 3, "disagree": 0}, "mean_difference": -1.73, "mean_absolute_difference_as_percent_of_the_mean_size": 1.1, "mean_absolute_difference_in_changes_between_members_as_percent_of_their_mean_size": 8.2}, "HSE06 against r²SCAN+rVV10": {"on_each_member's_sign": {"agree": 3, "disagree": 0}, "on_each_pair's_order": {"agree": 3, "disagree": 0}, "mean_difference": 26.9, "mean_absolute_difference_as_percent_of_the_mean_size": 16.9, "mean_absolute_difference_in_changes_between_members_as_percent_of_their_mean_size": 43.4}}}, {"quantity": "the barrier on the lowest free path found, in meV per formula unit", "methods_and_checks": ["DFT, from structures that the learned potential PET-MAD proposed. Each semilocal functional has its own relaxations, and any other method is a single point on those of r²SCAN+rVV10. A film is a bulk cell, strained from its own composition's stress-free polar phase. A barrier is its top over the starting state, so it leaves out the larger climb from any lower structure on the way. On a free path the rows of atoms needn't reverse in step, so its barrier depends on the cell's size. The main method is r²SCAN+rVV10. The other methods have only the saddle that is highest in the main one. Barriers have no measured values. The nearest checks against measurements follow, for r²SCAN+rVV10. The steepest slope of a uniform reversal's energy against its polarisation, on the route where it's least, against the coercive fields along c of (111) HfO2 films with Ce, Y or Zr: 7.7 times as large on 5 values (mark 50%). This missed our marks. Films switch by nuclei and moving walls."], "members": [{"member": "n = 0 (Hf32O64)", "r²SCAN+rVV10": 38.2, "r²SCAN": 38.5, "PBEsol": 34.8, "LDA": 37.0, "HSE06": 40.7}, {"member": "n = 1 (Hf31SrO63)", "r²SCAN+rVV10": 36.0, "r²SCAN": 36.9, "PBEsol": 34.0, "LDA": 35.3, "HSE06": 38.4}, {"member": "n = 2 (Hf30Sr2O62)", "r²SCAN+rVV10": 29.6, "r²SCAN": 28.9, "PBEsol": 26.8, "LDA": 29.0, "HSE06": 30.0}], "agreement": {"margin": 2.0, "all methods": {"on_each_member's_sign": {"agree": 3, "disagree": 0}, "on_each_pair's_order": {"agree": 2, "disagree": 0, "too_close_to_tell": 1}}, "r²SCAN against r²SCAN+rVV10": {"on_each_member's_sign": {"agree": 3, "disagree": 0}, "on_each_pair's_order": {"agree": 2, "disagree": 0, "too_close_to_tell": 1}, "mean_difference": 0.167, "mean_absolute_difference_as_percent_of_the_mean_size": 1.8, "mean_absolute_difference_in_changes_between_members_as_percent_of_their_mean_size": 18.6}, "PBEsol against r²SCAN+rVV10": {"on_each_member's_sign": {"agree": 3, "disagree": 0}, "on_each_pair's_order": {"agree": 2, "disagree": 0, "too_close_to_tell": 1}, "mean_difference": -2.73, "mean_absolute_difference_as_percent_of_the_mean_size": 7.9, "mean_absolute_difference_in_changes_between_members_as_percent_of_their_mean_size": 16.3}, "LDA against r²SCAN+rVV10": {"on_each_member's_sign": {"agree": 3, "disagree": 0}, "on_each_pair's_order": {"agree": 2, "disagree": 0, "too_close_to_tell": 1}, "mean_difference": -0.833, "mean_absolute_difference_as_percent_of_the_mean_size": 2.4, "mean_absolute_difference_in_changes_between_members_as_percent_of_their_mean_size": 7.0}, "HSE06 against r²SCAN+rVV10": {"on_each_member's_sign": {"agree": 3, "disagree": 0}, "on_each_pair's_order": {"agree": 3, "disagree": 0}, "mean_difference": 1.77, "mean_absolute_difference_as_percent_of_the_mean_size": 5.1, "mean_absolute_difference_in_changes_between_members_as_percent_of_their_mean_size": 24.4}}}, {"quantity": "the polarisation that reverses by the tetragonal structure, in μC/cm²", "methods_and_checks": ["DFT, from structures that the learned potential PET-MAD proposed. Each semilocal functional has its own relaxations, and any other method is a single point on those of r²SCAN+rVV10. A film is a bulk cell, strained from its own composition's stress-free polar phase. The nearest checks against measurements follow, for r²SCAN+rVV10. The polarisation by the tetragonal route, against spontaneous ones inferred from Y-doped HfO2 films: 12% off on 3 values (mark 20%). This met our marks. That polarisation, against √3 times the remanent one of (111) HfO2 films with Ce, Y or Zr: 2.1 times as large on 5 values (mark 20%); the changes are 46% off; 2 of 2 go the right way. This missed our marks. A remanent value counts only the part of a film that is polar and switches."], "members": [{"member": "n = 0 (Hf32O64)", "r²SCAN+rVV10": 54.0, "r²SCAN": 52.1, "PBEsol": 54.4, "LDA": 56.8}, {"member": "n = 1 (Hf31SrO63)", "r²SCAN+rVV10": 49.3, "r²SCAN": 47.5, "PBEsol": 49.6, "LDA": 51.9}, {"member": "n = 2 (Hf30Sr2O62)", "r²SCAN+rVV10": 41.0, "r²SCAN": 39.4, "PBEsol": 41.4, "LDA": 43.5}], "agreement": {"margin": 0.3, "all methods": {"on_each_member's_sign": {"agree": 3, "disagree": 0}, "on_each_pair's_order": {"agree": 3, "disagree": 0}}, "r²SCAN against r²SCAN+rVV10": {"on_each_member's_sign": {"agree": 3, "disagree": 0}, "on_each_pair's_order": {"agree": 3, "disagree": 0}, "mean_difference": -1.77, "mean_absolute_difference_as_percent_of_the_mean_size": 3.7, "mean_absolute_difference_in_changes_between_members_as_percent_of_their_mean_size": 2.3}, "PBEsol against r²SCAN+rVV10": {"on_each_member's_sign": {"agree": 3, "disagree": 0}, "on_each_pair's_order": {"agree": 3, "disagree": 0}, "mean_difference": 0.367, "mean_absolute_difference_as_percent_of_the_mean_size": 0.8, "mean_absolute_difference_in_changes_between_members_as_percent_of_their_mean_size": 0.8}, "LDA against r²SCAN+rVV10": {"on_each_member's_sign": {"agree": 3, "disagree": 0}, "on_each_pair's_order": {"agree": 3, "disagree": 0}, "mean_difference": 2.63, "mean_absolute_difference_as_percent_of_the_mean_size": 5.5, "mean_absolute_difference_in_changes_between_members_as_percent_of_their_mean_size": 2.3}}}, {"quantity": "the polarisation that reverses across the cation planes, in μC/cm²", "methods_and_checks": ["DFT, from structures that the learned potential PET-MAD proposed. Each semilocal functional has its own relaxations, and any other method is a single point on those of r²SCAN+rVV10. A film is a bulk cell, strained from its own composition's stress-free polar phase. The nearest checks against measurements follow, for r²SCAN+rVV10. The polarisation by the tetragonal route, against spontaneous ones inferred from Y-doped HfO2 films: 12% off on 3 values (mark 20%). This met our marks. That polarisation, against √3 times the remanent one of (111) HfO2 films with Ce, Y or Zr: 2.1 times as large on 5 values (mark 20%); the changes are 46% off; 2 of 2 go the right way. This missed our marks. A remanent value counts only the part of a film that is polar and switches."], "members": [{"member": "n = 0 (Hf32O64)", "r²SCAN+rVV10": 68.1, "r²SCAN": 69.3, "PBEsol": 67.7, "LDA": 67.4}, {"member": "n = 1 (Hf31SrO63)", "r²SCAN+rVV10": 65.8, "r²SCAN": 67.1, "PBEsol": 65.7, "LDA": 65.4}, {"member": "n = 2 (Hf30Sr2O62)", "r²SCAN+rVV10": 63.2, "r²SCAN": 64.4, "PBEsol": 63.3, "LDA": 63.0}], "agreement": {"margin": 0.3, "all methods": {"on_each_member's_sign": {"agree": 3, "disagree": 0}, "on_each_pair's_order": {"agree": 3, "disagree": 0}}, "r²SCAN against r²SCAN+rVV10": {"on_each_member's_sign": {"agree": 3, "disagree": 0}, "on_each_pair's_order": {"agree": 3, "disagree": 0}, "mean_difference": 1.23, "mean_absolute_difference_as_percent_of_the_mean_size": 1.9, "mean_absolute_difference_in_changes_between_members_as_percent_of_their_mean_size": 2.0}, "PBEsol against r²SCAN+rVV10": {"on_each_member's_sign": {"agree": 3, "disagree": 0}, "on_each_pair's_order": {"agree": 3, "disagree": 0}, "mean_difference": -0.133, "mean_absolute_difference_as_percent_of_the_mean_size": 0.3, "mean_absolute_difference_in_changes_between_members_as_percent_of_their_mean_size": 10.2}, "LDA against r²SCAN+rVV10": {"on_each_member's_sign": {"agree": 3, "disagree": 0}, "on_each_pair's_order": {"agree": 3, "disagree": 0}, "mean_difference": -0.433, "mean_absolute_difference_as_percent_of_the_mean_size": 0.7, "mean_absolute_difference_in_changes_between_members_as_percent_of_their_mean_size": 10.2}}}]}